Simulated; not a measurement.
{"formula": "Fe3CoRh12", "space_group": "P4/mmm", "property": "magnetocrystalline anisotropy and orbital moments", "method": {"name": "r²SCAN with spin–orbit coupling, in the projected form, by second variation, summed by tetrahedra", "program": "dft", "known_error": "On 20 ferromagnetic metals in our tests, given their measured structures and orders, it had the measured easy direction for 16 and the anisotropy constant within a factor of two for 10, but another order can reverse its sign. r²SCAN has no unique form for spins that can tilt. On 60 random magnets with small cells, in the DFT code but with smearing, older PAW data and coarser k-meshes, the spin–orbit part in its multicollinear form, which we trust less, differed from the projected form's by a median of 21%, and had the other sign for 6. In the projected form, second variation came within 10% of self-consistent runs for 56 of the 58 of those that had both."}, "notes": ["The anisotropy is for 0 K, and includes the dipolar energy. We haven't tested the orbital moments against measurements.", "The remaining notes are on the crystal's structure and ground state.", "r²SCAN puts the magnetic metals Cr, Fe and Co too low in energy beside many of their compounds, so one that has been made can seem unstable, most of all where that element is among its competing phases.", "r²SCAN can give a metal moments that are too large, or that the real one lacks, and can choose the wrong order."], "caution": "The crystal's structure or ground state is in some doubt; see the notes after the results.", "structure": {"cell": {"a": 3.774, "c": 15.071}, "sites": [["Fe", "1a", 0, 0, 0], ["Fe", "2g", 0, 0, 0.2501], ["Co", "1b", 0, 0, 0.5], ["Rh", "1c", 0.5, 0.5, 0], ["Rh", "1d", 0.5, 0.5, 0.5], ["Rh", "2h", 0.5, 0.5, 0.25], ["Rh", "4i", 0, 0.5, 0.1252], ["Rh", "4i", 0, 0.5, 0.3764]], "relaxed_in": "r²SCAN", "starting_structure": "a calculated one from the Alexandria database"}, "values": {"anisotropy_constant_MJ_per_m3": -0.69, "anisotropy_energy_meV_per_magnetic_atom": -0.23, "easy_plane_at_right_angles_to": "c", "direction_is_clear_of_the_k_point_error": true, "field_that_turns_it_out_of_the_plane_T": 4.0, "spin_magnetisation_T": 0.44, "orbital_moments_μB": {"spins along c": {"Fe1": 0.059, "Fe2": 0.061, "Co": 0.088, "Rh1": 0.004, "Rh2": 0.03, "Rh3": 0.018, "Rh4": 0.002, "Rh5": 0.03}, "spins along a": {"Fe1": 0.058, "Fe2": 0.061, "Co": 0.092, "Rh1": 0.005, "Rh2": 0.03, "Rh3": 0.015, "Rh4": 0.004, "Rh5": 0.032}}}, "ground_state": {"method": "r²SCAN", "program": "dft", "energy_above_hull_meV_per_atom": 24, "magnetic_order": "ferrimagnetic", "kind_of_order_is_decided_in_this_method": false}, "notes_on_the_results": {"notes": ["In the calculated order, spins are opposed in all of the Fe1–Fe2 pairs at 3.77 Å and in none of the Co–Co pairs at 3.77 Å. An element's sites are numbered as they come in the structure. The real crystal's pattern can be another.", "Spin–orbit coupling is added to the collinear state by second variation. In r²SCAN the spin moments within atomic spheres are Fe1 −3.36, Fe2 3.37, Co 2.31, Rh1 −0.23, Rh2 0.49, Rh3 0.33, Rh4 −0.04, Rh5 0.49 μB. The magnetic atoms are taken to be those of Fe1, Fe2 and Co.", "The spins lie in the plane at right angles to c. Along c they cost 0.232 meV per magnetic atom more, so K = −0.69 MJ/m³, to within about 0.08 from the k-points and how they are summed.", "In meV per magnetic atom, the energy along a less that along c is made of −0.188 from spin–orbit coupling in second variation with smearing, +0.029 from removing the smearing and −0.074 from the dipolar fields between the atoms (without a sample's shape). Half the change in each element's spin–orbit energy is Fe +0.000, Co +0.005, Rh −0.191. That splits what two elements cause together equally between them, and would add up to the first part if second order were exact.", "Orbital moments are means over a site's atoms, projected on orthogonalised (Löwdin) atomic orbitals, in second variation, and positive where parallel to the atom's spin.", "As a magnet it has no easy axis, and so no magnetic hardness.", "The dipolar part is summed over the spin density of the run without spin–orbit coupling. It leaves out each atom's field on itself, taking an atom to be all the points that lie nearest to it.", "In its projected form, r²SCAN sees the spin density only along the direction that is being tested, so a tilt of the spins away from that direction has no exchange field.", "The finest k-mesh has 1,600 points. The directions' energies are summed on it by tetrahedra, which have no smearing but converge more slowly with the k-mesh. The density, the spin and orbital moments and the elements' shares have a Gaussian smearing of 0.1 eV. The PAW data and the cutoff, of 561 eV, are the defaults of the DFT code.", "The remaining notes are on the crystal's structure and ground state.", "The magnetic order is undecided, since the lowest states are too close to rank with confidence."]}, "run_times": {"this_property": ["r²SCAN single point (16 atoms, 200 k-points, spin-polarised): 18 s on 8 vCPUs (Intel Xeon).", "NumPy and SciPy, dipolar sum over the spin density: 4 s on 8 vCPUs (Intel Xeon).", "r²SCAN single point with force-theorem magnetic anisotropy, continued from the converged state (16 atoms, 200 k-points, 1,600-point k-mesh for the non-self-consistent bands, spin-polarised): 2.7 min on 8 vCPUs (Intel Xeon).", "Together these used 25 vCPU-minutes."]}}